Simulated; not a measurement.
{"formula": "PrO", "space_group": "Fm-3m", "property": "surface energy and work function", "of": {"face": "(1 1 1)", "terminations": ["O, with Pr at 1.47 Å beneath it as cut", "Pr, with O at 1.47 Å beneath it as cut"]}, "method": {"name": "r²SCAN on a slab", "program": "our DFT code", "known_error": "In our r²SCAN tests, work functions were 0.2 eV too low on average and up to 0.7 (37 faces of 16 crystals), and five elements' mean surface energies within 21% of measurement; compounds' are untested."}, "notes": ["The surface stress is rough: in our test on one face of a metal, it went from 0.8 to 1.9 N/m with the mesh and the thickness.", "The cut breaks 26.8 Pr–O (2.54 Å) bonds per nm², for the two new faces together.", "The slab's two sides differ, so its energy and stress are their means, and any pair of numbers is in the order of the terminations.", "The slab is bare and stoichiometric. A learned potential (PET-OMat) chose its cut and starting positions, from which r²SCAN relaxed it, with its middle held. A reconstruction may have been missed, and no other thickness was tried.", "The remaining notes are on the crystal's structure and ground state.", "Pr is calculated as trivalent, with its 4f electrons held in the core, so their moment and levels are left out. Its PAW file is pslibrary's, regenerated with an added f projector that was set by agreement with VASP."], "caution": "Some of these results are doubtful; see the notes after them.", "structure": {"cell": {"a": 5.088}, "sites": [["Pr", "4a", 0, 0, 0], ["O", "4b", 0.5, 0.5, 0.5]], "relaxed_in": "r²SCAN", "starting_structure": "a calculated one from the Materials Project", "slab": {"atoms": 10, "thickness_A": 14.7, "surface_cell": {"a": 3.6, "b": 3.6, "gamma": 120.0}}}, "values": {"mean_surface_energy_J_per_m2": 1.15, "work_function_eV": [3.74, 3.84], "mean_tensile_surface_stress_averaged_over_directions_N_per_m": -2.5, "outer_atoms_move_out_from_slab_middle_A": [{"O": -0.39}, {"Pr": -0.01}]}, "ground_state": {"method": "r²SCAN", "program": "our DFT code", "energy_above_hull_meV_per_atom": 56, "magnetic_order_without_4f_moments": "none"}, "notes_on_the_results": {"notes": ["Those differ slightly, which adds to the error of any difference between the runs, and can by itself fail a check.", "Another cut of this face gives 1.42 J/m²."]}, "run_times": {"this_property": ["The learned potential PET-OMat, first guess at the structure, which DFT may not use (2 atoms): 7 s on 4 vCPUs (Intel Xeon).", "The learned potential PET-OMat, screening and relaxations of candidate slabs, 3 runs (at most 112 atoms): from 14 s (1 face) to 71 s (7 faces) on 16 vCPUs (AMD EPYC), summing to 1.7 min.", "Our DFT code, r²SCAN relaxation in a fixed cell, 5 runs (cell with vacuum): from 12 s (10 atoms, 121 k-points, 5 steps) to 2.0 min (36 atoms, 48 k-points, 7 steps) on 16 vCPUs (Intel Xeon), summing to 3.5 min.", "Our DFT code, r²SCAN single point (12 atoms, 256 k-points, cell with vacuum): 73 s on 4 vCPUs (Intel Xeon).", "Our DFT code, r²SCAN single point, 6 runs: from 21 s (2 atoms, 5,888 k-points) to 1.7 min (4 atoms, 3,312 k-points) on 4 vCPUs (Intel Xeon), summing to 5.4 min.", "Our DFT code, r²SCAN single point, 3 runs (cell with vacuum): from 22 s (18 atoms, 176 k-points) to 56 s (36 atoms, 88 k-points) on 16 vCPUs (Intel Xeon), summing to 1.9 min.", "Together these used 2.4 vCPU-hours.", "These runs were for 5 cuts of its faces together."]}}